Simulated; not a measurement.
{"title": "PH₃(g) → PH₂* + H*, at two bonded surface atoms (bare Ga and bare As) on GaAs(110), strained by −1.5% in its plane", "sort": "dissociative adsorption", "process": "epitaxy on GaAs from the vapour, or its doping, pretreatment or contamination", "equation": "PH₃(g) → PH₂* + H*", "surface": "GaAs(110), strained by −1.5% in its plane: unreconstructed, and the face of cleavage rather than the usual one of growth. It is clean. The site is two bonded surface atoms (Ga and As), which are bare. In the equation, * marks a group on the surface.", "molecules": ["phosphine"], "series": [{"series": "dissociative adsorption, as the strain changes (reaction: PH₃(g) → PH₂* + H*; crystal: GaAs; face: (110); cover of the other sites: none; at two bonded surface atoms (bare Ga and bare As))", "what_changes": "the strain", "here": "strained by −1.5% in its plane"}, {"series": "dissociative adsorption, as the reaction changes (crystal: GaAs; face: (110); cover of the other sites: none; strain: strained by −1.5% in its plane; at two bonded surface atoms (bare Ga and bare As))", "what_changes": "the reaction", "here": "PH₃(g) → PH₂* + H*"}], "method": {"slab": "The slab has 5 atomic layers, and was built, before its strain, at the bulk's r²SCAN+rVV10 lattice constants. Its lowest layer is held, as is the underside's ending of H. The top's reconstruction and cover were chosen, and weren't tested against others. For this record DFT relaxed all but the 24 held atoms of the slab's 72 (Ga₃₀As₃₀H₁₂), in a periodic cell of 11.80 by 11.13 Å at 90° (1.31 nm²) that is 25 Å high.", "dft": "Plane-wave PAW DFT in our DFT code, with a cutoff of 510 eV (around which the plane waves fade out), a 2×2 mesh of k-points shifted from Γ by 0.5 and 0.5 of a step, Gaussian smearing of 0.02 eV and a dipole correction. Each gas is one molecule in a box, at the same cutoff. Structures were converged on r²SCAN+rVV10's own forces, to 0.03 eV/Å unless a doubt says otherwise, by our optimiser, in which a learned potential only chooses the next point. Each energy is then a single point with a search for lower electronic states, magnetic ones included. The values in HSE06-D3(BJ), rev-vdW-DF2, RPBE and ωB97M-V are such single points on r²SCAN+rVV10's structures, and not those methods' own minima or saddles. RPBE has no dispersion term, so can put a state that dispersion binds, as it does a large adsorbed molecule, far too high.", "search": "Paths were searched with the potential PET-MAD (PET-MAD-S 1.6, learned from r²SCAN without spin), with D3(BJ) added. From 2 choices of reacting atoms it relaxed 105 poses with the bonds half made, tried to climb from 16 of them to saddles, and drove the bonds from 10 other starts, and found 15 paths, repeats included. The choices were of these sorts: PH₂ goes to the Ga atom and H to the As atom; PH₂ goes to the As atom and H to the Ga atom. 5 of the lowest paths were then tried in DFT. The record gives one that runs downhill from the gas if there is one, and otherwise the lowest, preferring those without side reactions. Each saddle has a negative curvature in DFT, and was followed down on both sides. A lower path, or another reaction altogether, may exist. Any barrier between the gas and the path's start wasn't searched for in DFT.", "zero_point_terms": "They are harmonic, from the vibrations of 10 atoms at and around the reacting bonds, with all the others held. Each is for r²SCAN+rVV10's own states, and needn't suit a method whose value is between others.", "warnings": "The optimiser's points go through the program's interface for dynamics, which can warn of a trajectory's energy whenever the search jumps to an unrelated structure. A real change of electronic state at a given structure shows against its single point, and is then listed as a doubt."}, "known_errors": ["This sort of step missed our check against measurements. Against 3 measured activation energies of hydrides' and HCl's sticking on Si(001) and Ge(001), with zero-point terms added and the lowest of our mechanisms for each, r²SCAN+rVV10 was off by 0.33 eV on average (98% of their mean size), and too low in each. On the same structures the error was 0.26 eV (77%) in HSE06-D3(BJ), 0.21 eV (62%) in rev-vdW-DF2, 0.19 eV (57%) in RPBE. An apparent activation energy of sticking is only a rough measure of the saddle's energy from the gas.", "In 94 random steps of this kind, a second search with two to four times the tries found a path more than 0.1 eV lower, or one with no barrier, in 6, where barriers averaged 1.0 eV. Six slower ones hadn't ended, and neither search can find a mechanism that wasn't among its routes.", "On our structures, mostly of non-metals, VASP's single points repeated 133 of r²SCAN+rVV10's barriers to 0.008 eV on average (1% of their mean size), and 159 reaction energies to 0.012 eV (1%). A finer k-mesh moved such values by under 0.01 eV on average (under 1%), and by 0.17 eV at most.", "Energies are electronic ones, extrapolated to no smearing, with no zero-point, thermal or entropy terms and no spin–orbit coupling. They hold for this slab and coverage, and the slab's size wasn't varied for this case."], "reacting_bonds": {"site_and_mechanism": "PH₂ goes to the Ga atom and H to the As atom", "bonds_to_form": ["P73–Ga8", "H74–As4"], "bonds_to_break": ["P73–H74"]}, "outcome": "One saddle was found on the path.", "values": [{"quantity": "barrier", "definition": "The energy of the saddle less that of the path's start.", "eV": {"r²SCAN+rVV10": 1.43, "HSE06-D3(BJ)": 1.49, "rev-vdW-DF2": 1.39, "RPBE": 1.39, "ωB97M-V": 1.74}, "agreement": "The slab's 4 methods with dispersion span 0.35 eV, or 24% of r²SCAN+rVV10's value.", "zero_point_term_to_add_eV": {"r²SCAN+rVV10": -0.12}}, {"quantity": "saddle's energy from the gas", "definition": "The energy of the saddle less that of the reactants apart. It's negative where the saddle lies below the gas's level.", "eV": {"r²SCAN+rVV10": 0.61, "HSE06-D3(BJ)": 0.54, "rev-vdW-DF2": 0.74, "RPBE": 1.21, "ωB97M-V": 0.97}, "agreement": "The slab's 4 methods with dispersion agree on the sign, and span 0.43 eV, or 70% of r²SCAN+rVV10's value. RPBE, without dispersion, has the same sign as r²SCAN+rVV10.", "zero_point_term_to_add_eV": {"r²SCAN+rVV10": -0.04}}, {"quantity": "reverse barrier", "definition": "The energy of the saddle less that of the path's end.", "eV": {"r²SCAN+rVV10": 1.13, "HSE06-D3(BJ)": 1.2, "rev-vdW-DF2": 1.1, "RPBE": 1.12, "ωB97M-V": 1.47}, "agreement": "The slab's 4 methods with dispersion span 0.37 eV, or 33% of r²SCAN+rVV10's value.", "zero_point_term_to_add_eV": {"r²SCAN+rVV10": -0.07}}, {"quantity": "adsorption energy", "definition": "The energy of the path's start less that of the reactants apart. It's negative where the gas binds, before it reacts. Only places near the reacting sites were searched.", "eV": {"r²SCAN+rVV10": -0.81, "HSE06-D3(BJ)": -0.95, "rev-vdW-DF2": -0.65, "RPBE": -0.18, "ωB97M-V": -0.77}, "agreement": "The slab's 4 methods with dispersion agree on the sign, and span 0.30 eV, or 37% of r²SCAN+rVV10's value. RPBE, without dispersion, has the same sign as r²SCAN+rVV10.", "zero_point_term_to_add_eV": {"r²SCAN+rVV10": 0.08}}, {"quantity": "reaction energy", "definition": "The energy of the path's end less that of the reactants apart. It's negative where the step releases energy. The product is the minimum in which this path ends, and may not be the lowest.", "eV": {"r²SCAN+rVV10": -0.51, "HSE06-D3(BJ)": -0.66, "rev-vdW-DF2": -0.36, "RPBE": 0.09, "ωB97M-V": -0.5}, "agreement": "The slab's 4 methods with dispersion agree on the sign, and span 0.30 eV, or 59% of r²SCAN+rVV10's value. RPBE, without dispersion, has the opposite sign to r²SCAN+rVV10.", "zero_point_term_to_add_eV": {"r²SCAN+rVV10": 0.03}}], "rate_constants": {"about": "log₁₀ of rates in s⁻¹ over one saddle at one site, by harmonic transition-state theory. Each takes its method's energies, and r²SCAN+rVV10's quantum vibrations of the atoms that the zero-point terms cover, with those under 50 cm⁻¹ raised to that. The spread is that of the methods with dispersion. It isn't the whole error, since tunnelling, other paths, anharmonic motion and the other atoms' entropy are left out. None is given where a barrier is too low for the theory, or from a molecule that the method binds by under 3kT. They haven't been checked against measurements, and aren't rates of growth or etching.", "tables": [{"of": "From the gas over the saddle. It's for a free site and an ideal gas at 1 Torr, and holds while adsorbed molecules mostly desorb again. None is given where they would mostly fill the site.", "rates": [{"celsius": 400, "log10_per_second": {"r²SCAN+rVV10": -2.2, "HSE06-D3(BJ)": -1.6, "rev-vdW-DF2": -3.1, "RPBE": -6.7, "ωB97M-V": -4.8}, "spread_in_decades": 3.2}, {"celsius": 550, "log10_per_second": {"r²SCAN+rVV10": -1.3, "HSE06-D3(BJ)": -0.8, "rev-vdW-DF2": -2.1, "RPBE": -4.9, "ωB97M-V": -3.5}, "spread_in_decades": 2.7}, {"celsius": 700, "log10_per_second": {"r²SCAN+rVV10": -0.6, "HSE06-D3(BJ)": -0.2, "rev-vdW-DF2": -1.3, "RPBE": -3.7, "ωB97M-V": -2.5}, "spread_in_decades": 2.3}]}, {"of": "From the path's start over the saddle. The molecule can desorb instead, so this doesn't rank gases by how readily they react.", "rates": [{"celsius": 400, "log10_per_second": {"r²SCAN+rVV10": 2.5, "HSE06-D3(BJ)": 2.0, "rev-vdW-DF2": 2.8, "RPBE": null, "ωB97M-V": 0.2}, "spread_in_decades": 2.6}, {"celsius": 550, "log10_per_second": {"r²SCAN+rVV10": 4.3, "HSE06-D3(BJ)": 3.9, "rev-vdW-DF2": 4.5, "RPBE": null, "ωB97M-V": 2.4}, "spread_in_decades": 2.1}, {"celsius": 700, "log10_per_second": {"r²SCAN+rVV10": 5.6, "HSE06-D3(BJ)": 5.3, "rev-vdW-DF2": 5.8, "RPBE": null, "ωB97M-V": 4.0}, "spread_in_decades": 1.8}]}, {"of": "Backwards from the path's end over the saddle.", "rates": [{"celsius": 400, "log10_per_second": {"r²SCAN+rVV10": 4.5, "HSE06-D3(BJ)": 4.0, "rev-vdW-DF2": 4.7, "RPBE": 4.6, "ωB97M-V": 2.0}, "spread_in_decades": 2.7}, {"celsius": 550, "log10_per_second": {"r²SCAN+rVV10": 6.0, "HSE06-D3(BJ)": 5.5, "rev-vdW-DF2": 6.2, "RPBE": 6.0, "ωB97M-V": 3.9}, "spread_in_decades": 2.3}, {"celsius": 700, "log10_per_second": {"r²SCAN+rVV10": 7.0, "HSE06-D3(BJ)": 6.6, "rev-vdW-DF2": 7.2, "RPBE": 7.0, "ωB97M-V": 5.3}, "spread_in_decades": 1.9}]}]}, "states": {"about": "All of these are r²SCAN+rVV10's, unless a key names another method. An atom's number is its place in the cell, and a bonded neighbour is any atom within about 1.3 times the sum of the covalent radii, which at a saddle can be a mere contact. Energies count from the surface before the step, with any arriving gas far away. An imaginary wavenumber is from DFT's curvature along a direction that the optimiser's model gave, so its size is a lower limit. Stiff vibrations are the harmonic ones above 1300 cm⁻¹, of the atoms around the reacting bonds alone. A slab's gap and edges are those of the whole thin slab at its k-points, surface states and underside included, so they aren't the material's own. Those points omit Γ, so they can overstate even the slab's gap, and serve only to compare states. Where a molecule has no bound empty level, its LUMO is a state of its box. The dipole is the whole cell's, and is positive where its positive end is on top.", "in_order": [{"state": "the surface before the step", "is": "a minimum", "bonded_neighbours_Å": {"As4": "Ga7 2.40, Ga8 2.40, Ga16 2.47", "Ga8": "As5 2.40, As4 2.40, As20 2.40"}, "bader_charges_e": {"As4": -0.63, "Ga8": 0.68}, "gap_eV": {"r²SCAN+rVV10": 1.71, "HSE06-D3(BJ)": 2.09}, "band_edges_from_the_vacuum_eV": {"r²SCAN+rVV10": {"highest_filled": -5.44, "lowest_empty": -3.73}, "HSE06-D3(BJ)": {"highest_filled": -5.61, "lowest_empty": -3.52}}, "dipole_e_Å": -0.11}, {"state": "the arriving gas", "is": "a molecule of PH₃", "lengths_Å": {"P73–H74": 1.42}, "stiff_vibrations_per_cm": [2395, 2403, 2405], "bonded_neighbours_Å": {"P73": "H74 1.42, H75 1.42, H76 1.42", "H74": "P73 1.42"}, "bader_charges_e": {"P73": 1.52, "H74": -0.51}, "homo_lumo_gap_eV": {"r²SCAN+rVV10": 6.77, "HSE06-D3(BJ)": 6.92}}, {"state": "the path's start", "is": "a minimum", "energy_eV": -0.81, "lengths_Å": {"P73–Ga8": 2.48, "H74–As4": 3.73, "P73–H74": 1.41}, "stiff_vibrations_per_cm": [2429, 2452, 2473], "bonded_neighbours_Å": {"As4": "Ga7 2.39, Ga8 2.44, Ga16 2.45", "Ga8": "As20 2.42, As4 2.44, As5 2.44, P73 2.48", "P73": "H76 1.41, H75 1.41, H74 1.41, Ga8 2.48", "H74": "P73 1.41"}, "bader_charges_e": {"As4": -0.67, "Ga8": 0.73, "P73": 1.61, "H74": -0.5, "sum over the atoms from the gas": 0.13}, "gap_eV": {"r²SCAN+rVV10": 1.75, "HSE06-D3(BJ)": 2.14}, "dipole_e_Å": 0.31}, {"state": "the saddle", "is": "a saddle", "energy_eV": 0.61, "lengths_Å": {"P73–Ga8": 2.36, "H74–As4": 1.73, "P73–H74": 1.85}, "angles_deg": {"H74–P73–Ga8": 77, "P73–H74–As4": 119}, "imaginary_wavenumber_per_cm": 854, "stiff_vibrations_per_cm": [2351, 2427], "bonded_neighbours_Å": {"As4": "H74 1.73, Ga7 2.39, Ga16 2.45, Ga8 2.48", "Ga8": "P73 2.36, As20 2.41, As5 2.43, As4 2.48", "P73": "H75 1.41, H76 1.42, Ga8 2.36", "H74": "As4 1.73"}, "bader_charges_e": {"As4": -0.61, "Ga8": 0.76, "P73": 0.81, "H74": 0.02, "sum over the atoms from the gas": -0.16}, "gap_eV": {"r²SCAN+rVV10": 1.76, "HSE06-D3(BJ)": 2.16}, "dipole_e_Å": 0.02}, {"state": "the path's end", "is": "a minimum", "energy_eV": -0.51, "lengths_Å": {"P73–Ga8": 2.33, "H74–As4": 1.51, "P73–H74": 4.11}, "stiff_vibrations_per_cm": [2187, 2373, 2385], "bonded_neighbours_Å": {"As4": "H74 1.51, Ga7 2.41, Ga16 2.46, Ga8 2.52", "Ga8": "P73 2.33, As5 2.43, As20 2.48, As4 2.52", "P73": "H75 1.42, H76 1.42, Ga8 2.33", "H74": "As4 1.51"}, "bader_charges_e": {"As4": -0.3, "Ga8": 0.77, "P73": 0.73, "H74": -0.21, "sum over the atoms from the gas": -0.48}, "gap_eV": {"r²SCAN+rVV10": 1.76, "HSE06-D3(BJ)": 2.16}, "dipole_e_Å": -0.2}]}, "structures": {"about": "Positions in Å of the reacting groups and the atoms that hold them, with the vacuum along +z. The slab is periodic in its plane, so two bonded atoms may be printed a cell apart. The minima and saddles are r²SCAN+rVV10's.", "the path's start": "As4 1.98 3.89 15.59; As5 5.91 3.86 15.58; Ga7 0.01 5.07 14.92; Ga8 3.95 5.23 15.12; Ga16 1.96 2.76 13.41; As20 3.94 6.85 13.32; P73 4.10 6.51 17.25; H74 3.83 5.62 18.31; H75 3.26 7.58 17.60; H76 5.35 7.01 17.65", "the saddle": "As4 1.99 4.03 15.32; As5 5.88 3.88 15.58; Ga7 -0.09 5.14 14.89; Ga8 4.04 5.42 15.22; Ga16 1.97 2.60 13.32; As20 3.95 6.90 13.33; P73 3.30 5.84 17.43; H74 2.37 4.31 16.98; H75 2.28 6.81 17.33; H76 4.15 6.49 18.37", "the path's end": "As4 2.01 4.17 15.22; As5 5.91 3.81 15.60; Ga7 -0.17 5.15 14.89; Ga8 4.15 5.49 15.49; Ga16 1.98 2.68 13.26; As20 3.95 6.81 13.41; P73 3.97 6.43 17.61; H74 1.80 3.18 16.33; H75 3.39 7.66 17.20; H76 5.29 6.95 17.59"}, "run_times": ["relaxations with the learned potential PET-MAD and D3(BJ) (72 atoms): 18 s on 8 vCPUs (AMD EPYC).", "search for the step's paths with the learned potential PET-MAD and D3(BJ) (76 atoms): 1,190 s on 16 vCPUs (AMD EPYC).", "r²SCAN+rVV10 relaxation in our DFT code, with the learned potential PET-MAD choosing the steps, 2 runs (72 to 76 atoms): 72 to 109 s each on 16 vCPUs (AMD EPYC).", "r²SCAN+rVV10 single point in our DFT code, with a search for lower electronic states, 5 runs (72 to 76 atoms): 126 to 239 s each on 16 vCPUs (AMD EPYC, AMD EPYC 9755, Intel Xeon).", "r²SCAN+rVV10 relaxation of a molecule in our DFT code, with the learned potential PET-MAD choosing the steps, 2 runs (4 atoms): 12 to 22 s each on 8 vCPUs (AMD EPYC).", "r²SCAN+rVV10 single point of a molecule in our DFT code, with a search for lower electronic states (4 atoms): 16 s on 8 vCPUs (AMD EPYC).", "r²SCAN+rVV10 search for saddles and their ends in our DFT code, with the learned potential PET-MAD choosing the steps (76 atoms): 1,658 s on 16 vCPUs (AMD EPYC).", "rev-vdW-DF2 single point of a molecule in our DFT code, with a search for lower electronic states (4 atoms): 9 s on 8 vCPUs (AMD EPYC).", "RPBE single point of a molecule in our DFT code, with a search for lower electronic states (4 atoms): 6 s on 8 vCPUs (AMD EPYC).", "HSE06-D3(BJ) single point of a molecule in our DFT code, with a search for lower electronic states (4 atoms): 10 s on 8 vCPUs (AMD EPYC).", "ωB97M-V single point of a molecule in our DFT code, with a search for lower electronic states (4 atoms): 29 s on 8 vCPUs (AMD EPYC).", "rev-vdW-DF2 single point in our DFT code, with a search for lower electronic states (72 atoms): 124 s on 16 vCPUs (AMD EPYC 9755).", "RPBE single point in our DFT code, with a search for lower electronic states (72 atoms): 237 s on 16 vCPUs (Intel Xeon).", "HSE06-D3(BJ) single point in our DFT code, with a search for lower electronic states (72 atoms): 1,005 s on 16 vCPUs (Intel Xeon 6975P-C).", "ωB97M-V single point in our DFT code, with a search for lower electronic states (72 atoms): 2,513 s on 16 vCPUs (AMD EPYC).", "rev-vdW-DF2 single points on 3 structures in our DFT code, with a search for lower electronic states (76 atoms): 416 s on 16 vCPUs (AMD EPYC).", "RPBE single points on 3 structures in our DFT code, with a search for lower electronic states (76 atoms): 442 s on 16 vCPUs (AMD EPYC 9755).", "HSE06-D3(BJ) single points on 3 structures in our DFT code, with a search for lower electronic states (76 atoms): 1,757 s on 16 vCPUs (AMD EPYC).", "ωB97M-V single points on 3 structures in our DFT code, with a search for lower electronic states (76 atoms): 13,233 s on 16 vCPUs (Intel Xeon).", "r²SCAN+rVV10 force constants by finite differences in our DFT code, 4 runs (72 to 76 atoms): 689 to 1,602 s each on 16 vCPUs (AMD EPYC, AMD EPYC 9755, Intel Xeon, Intel Xeon 6975P-C).", "r²SCAN+rVV10 force constants by finite differences in our DFT code (4 atoms): 36 s on 8 vCPUs (AMD EPYC)."]}